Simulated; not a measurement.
{"material": "TaB₂ on Si(111)", "family": "metallic compounds on silicon and germanium", "design": {"semiconductor": "Si", "face": "(111)", "contact": "TaB2"}, "name": "TaB₂ on Si(111)", "semiconductor": "Si", "semiconductor_face": "(111)", "contact": "TaB2", "contact_structure": "AlB₂ type", "contact_space_group": "P6/mmm", "spin": "none, so any magnetic order is left out", "terminating_element": null, "segregated_element": null, "method": "Periodic cells of alternating semiconductor and contact, each with two interfaces and its own orientation of the contact, which takes the strain. The learned potential PET-MAD chose each cell's endings and arrangement. Our DFT code then relaxed all but the semiconductor's middle in r²SCAN (PAW, 480 eV). A barrier joins r²SCAN's Fermi level to the bulk's HSE06 band edges through the electrostatic potential in that middle, with spin–orbit coupling in the valence edge. It and the interface energy are means of the cell's two interfaces. The interface energy is against the bulk semiconductor and the strained contact, whose strain energy is the learned potential's, at the chemical potentials given, which are in the middle of any range that is left free, and against the pure element for any added atoms. That with no reservoir has each cell at the potentials that favour it least, of those that the two crystals allow. A relaxation has settled once its forces are under 0.12 eV/Å and the next step promises under 0.03 eV, or once they are under 0.35 eV/Å and two steps have gained under 0.03 eV.", "check_against_measurements": {"summary": "This method failed its comparison with measurements on such contacts. Against published barriers of 12 compound contacts on Si and Ge, half of them sputtered nitrides and most with one reading, it was 0.30 eV off (root mean square). The difference between two contacts was 0.36 eV off, which is worse than the 0.26 eV of predicting none, and had the right sign in only 7 of 18 pairs that differ by 0.2 eV or more. Three of the nitrides, including the worst miss, had an amorphous layer at the interface, which the calculation lacks, but it fails without them too. SiGe and interface energies are unchecked. So these values are this method's, and aren't known to be a real contact's.", "properties": {}}, "notes": ["with one cell, the barrier is that of the arrangement found, and another search could give a different one", "every interface is clean and at 0 K; the search lets the outer 3 to 4 Å of each crystal mix, which for a reactive metal can take up most or all of the contact, as that may be only 11 Å thick", "the search is short and can miss the lowest arrangement, and the barriers have no image lowering or band bending", "the k-mesh is shifted to leave out the zone's centre, so states at a band's very edge aren't sampled; a negative barrier means that the Fermi level lies in the band, and its size is rough", "VASP supplied the band edges' small steps from the k-mesh to the true extrema, and the spin–orbit shift"], "electron_barrier_eV": 0.5, "hole_barrier_eV": 0.62, "hse06_band_gap_eV": 1.12, "interface_energy_J_per_m2": 1.33, "interface_energy_with_no_reservoir_J_per_m2": 2.22, "values_are": "means over the cells", "cells_without_a_result": 0, "barrier_standard_error_eV": 0.26, "barrier_standard_error_is": "from the difference between a cell's two interfaces", "chemical_potentials_against_the_elements_eV": {"Si": 0.0, "Ta": -1.02, "B": -0.51}, "cells": [{"contact_face": "(10-10)", "contact_strains_percent": [3.7, 0.8], "area_angstrom2": 64.1, "formula": "B60Si71Ta37", "electron_barrier_eV": 0.5, "hole_barrier_eV": 0.62, "interface_energy_J_per_m2": 1.33, "rough_electron_barriers_at_the_semiconductors_upper_and_lower_faces_from_the_field_in_its_middle_eV": [0.76, 0.23], "k_mesh": [4, 4, 1], "largest_force_eV_per_angstrom": 0.114, "relaxation_settled": true, "thickest_mixed_layer_angstrom": 0.3, "contact_atoms": 97, "contact_atoms_over_3.6_angstrom_from_the_semiconductors": 61, "structure_from_the_learned_potential": {"lattice_angstrom": [[0.0, 6.662, 0.0], [-9.616, -3.331, 0.0], [-2.257, -3.402, 37.213]], "species": ["Ta", "Ta", "Ta", "Ta", "Ta", "Ta", "B", "B", "B", "B", "B", "B", "B", "B", "B", "B", "B", "B", "Ta", "Ta", "Ta", "Ta", "Ta", "Ta", "Si", "Si", "Si", "Si", "Si", "Ta", "Si", "Si", "Si", "Si", "Si", "Si", "Si", "Si", "Si", "Si", "Si", "Si", "Si", "Si", "Si", "Si", "Si", "Si", "Si", "Si", "Si", "Si", "Si", "Si", "Si", "Si", "Si", "Si", "Si", "Si", "Si", "Si", "Si", "Si", "Si", "Si", "Si", "Si", "Si", "Si", "Si", "Si", "Si", "Si", "Si", "Si", "Si", "Si", "Si", "Si", "Si", "Si", "Si", "Si", "Si", "Si", "Si", "Si", "Si", "Si", "Si", "Si", "Si", "Si", "Si", "Si", "Ta", "Ta", "Ta", "Ta", "Ta", "Ta", "B", "B", "B", "B", "B", "B", "B", "B", "B", "B", "B", "B", "Ta", "Ta", "Ta", "Ta", "Ta", "Ta", "B", "B", "B", "B", "B", "B", "B", "B", "B", "B", "B", "B", "Ta", "Ta", "Ta", "Ta", "Ta", "Ta", "B", "B", "B", "B", "B", "B", "B", "B", "B", "B", "B", "B", "Ta", "Ta", "Ta", "Ta", "Ta", "Ta", "B", "B", "B", "B", "B", "B", "B", "B", "B", "B", "B", "B"], "cartesian_positions_angstrom": [[-2.555, 5.103, -14.637], [-2.556, 1.774, -14.636], [-8.98, -1.559, -14.637], [-8.98, 1.773, -14.636], [-5.768, -1.558, -14.628], [-5.768, 1.772, -14.625], [-4.16, 3.44, -13.762], [-7.376, 3.439, -13.761], [-7.366, 0.106, -13.726], [-4.168, 0.107, -13.726], [-0.945, 3.436, -13.727], [-0.974, 0.106, -13.727], [-2.55, 3.441, -12.858], [-8.982, 3.44, -12.857], [-5.766, 3.44, -12.857], [-8.959, 0.106, -12.816], [-2.57, 0.106, -12.816], [-5.764, 0.106, -12.76], [-4.162, 5.061, -12.066], [-4.156, 1.814, -12.061], [-7.368, -1.601, -12.066], [-7.374, 1.813, -12.061], [-0.957, 1.77, -12.029], [-0.957, 5.102, -12.03], [-9.076, 3.434, -10.624], [-2.449, 3.436, -10.623], [-8.736, 0.103, -10.576], [-2.785, 0.102, -10.58], [-5.762, 3.445, -10.561], [-5.76, 0.179, -10.334], [-7.718, 0.003, -8.29], [-3.814, 0.003, -8.293], [-9.55, -3.298, -8.255], [-1.985, 3.364, -8.252], [-5.768, 3.4, -8.204], [-5.766, 1.16, -7.506], [-1.902, 1.138, -7.485], [-0.016, 4.469, -7.485], [-7.686, -2.18, -7.426], [-3.851, 4.484, -7.426], [-7.693, -2.221, -5.104], [-3.846, 4.442, -5.104], [-5.77, 1.11, -5.104], [0.0, 4.442, -5.104], [-1.923, 1.11, -5.104], [-5.77, -1.11, -4.318], [-1.923, 5.552, -4.318], [-3.846, 2.221, -4.318], [-7.693, 2.221, -4.318], [0.0, 2.221, -4.318], [-5.77, -1.11, -1.963], [-1.923, 5.552, -1.963], [-3.846, 2.221, -1.963], [-7.693, 2.221, -1.963], [0.0, 2.221, -1.963], [-3.846, 0.0, -1.178], [0.0, 6.662, -1.178], [-1.923, 3.331, -1.178], [-5.77, 3.331, -1.178], [-7.693, 0.0, -1.178], [-3.846, 0.0, 1.178], [0.0, 6.662, 1.178], [-1.923, 3.331, 1.178], [-5.77, 3.331, 1.178], [-7.693, 0.0, 1.178], [-1.923, 1.11, 1.963], [-7.693, -2.221, 1.963], [0.0, 4.442, 1.963], [-3.846, 4.442, 1.963], [-5.77, 1.11, 1.963], [-1.923, 1.11, 4.318], [-7.693, -2.221, 4.318], [0.0, 4.442, 4.318], [-3.846, 4.442, 4.318], [-5.77, 1.11, 4.318], [0.0, 2.221, 5.104], [-5.77, -1.11, 5.104], [-7.693, 2.221, 5.104], [-1.923, 5.552, 5.104], [-3.846, 2.221, 5.104], [-1.914, 5.553, 7.446], [-7.721, 2.221, 7.446], [-5.727, -1.098, 7.457], [-3.907, 2.233, 7.457], [-9.624, -1.064, 7.541], [-9.626, -3.319, 8.238], [-3.782, 0.021, 8.237], [-5.853, 3.353, 8.234], [-2.03, 3.36, 8.286], [-7.606, 0.028, 8.288], [-6.568, 0.036, 10.576], [-3.064, 3.367, 10.579], [-6.354, 3.355, 10.602], [-3.278, 0.024, 10.603], [-0.007, 3.368, 10.631], [-0.006, 6.684, 10.629], [-4.821, 5.028, 12.011], [-4.814, 1.697, 12.011], [-8.022, -1.66, 12.038], [-1.613, 1.67, 12.038], [-8.02, 1.723, 12.052], [-1.615, 5.054, 12.051], [-0.01, 3.365, 12.798], [-6.426, 0.033, 12.795], [-3.21, 3.363, 12.796], [-3.224, 0.032, 12.821], [-6.413, 3.363, 12.821], [-0.01, 6.695, 12.84], [-4.827, 0.032, 13.707], [-4.812, 3.363, 13.708], [-8.026, 0.03, 13.717], [-1.613, 3.361, 13.717], [-1.619, 0.034, 13.732], [-8.021, 3.365, 13.732], [-6.418, -1.631, 14.606], [-3.222, 5.029, 14.607], [-3.221, 1.7, 14.606], [-6.417, 1.698, 14.607], [-0.012, 1.7, 14.613], [-0.012, 5.03, 14.614], [-8.023, 0.032, 15.498], [-8.023, 3.364, 15.507], [-1.616, 3.363, 15.498], [-1.616, 0.033, 15.507], [-4.819, 3.364, 15.497], [-4.82, 0.032, 15.497], [-0.012, 3.364, 16.39], [-0.012, 6.696, 16.391], [-3.218, 3.364, 16.387], [-3.219, 0.033, 16.387], [-6.421, 3.364, 16.387], [-6.422, 0.033, 16.387], [-1.615, 1.701, 17.272], [-1.615, 5.03, 17.272], [-4.82, 1.7, 17.27], [-4.82, 5.031, 17.27], [-8.024, 1.699, 17.271], [-8.024, -1.63, 17.271], [-0.012, 3.365, 18.157], [-0.012, 6.696, 18.157], [-3.218, 3.365, 18.156], [-3.218, 0.034, 18.156], [-6.422, 3.365, 18.156], [-6.422, 0.034, 18.156], [-1.616, 3.365, 19.038], [-1.614, 0.034, 19.04], [-4.821, 3.365, 19.039], [-4.819, 0.034, 19.037], [-8.025, 3.365, 19.039], [-8.025, 0.034, 19.038], [-3.217, 1.701, 19.92], [-3.218, 5.032, 19.92], [-6.423, 1.703, 19.919], [-6.423, -1.632, 19.919], [-0.012, 5.034, 19.92], [-0.012, 1.699, 19.92], [-1.616, 3.365, 20.806], [-1.613, 0.034, 20.809], [-4.822, 3.366, 20.808], [-4.818, 0.034, 20.806], [-8.025, 3.366, 20.808], [-8.025, 0.034, 20.807], [-3.22, 3.366, 21.696], [-3.215, 0.035, 21.696], [-6.425, 3.366, 21.702], [-6.422, 0.035, 21.683], [-0.009, 6.696, 21.702], [-0.012, 3.366, 21.683]]}, "structure_relaxed_in_r2scan": {"lattice_angstrom": [[0.0, 6.662, 0.0], [-9.616, -3.331, 0.0], [-2.254, -3.374, 37.214]], "species": ["Ta", "Ta", "Ta", "Ta", "Ta", "Ta", "B", "B", "B", "B", "B", "B", "B", "B", "B", "B", "B", "B", "Ta", "Ta", "Ta", "Ta", "Ta", "Ta", "Si", "Si", "Si", "Si", "Si", "Ta", "Si", "Si", "Si", "Si", "Si", "Si", "Si", "Si", "Si", "Si", "Si", "Si", "Si", "Si", "Si", "Si", "Si", "Si", "Si", "Si", "Si", "Si", "Si", "Si", "Si", "Si", "Si", "Si", "Si", "Si", "Si", "Si", "Si", "Si", "Si", "Si", "Si", "Si", "Si", "Si", "Si", "Si", "Si", "Si", "Si", "Si", "Si", "Si", "Si", "Si", "Si", "Si", "Si", "Si", "Si", "Si", "Si", "Si", "Si", "Si", "Si", "Si", "Si", "Si", "Si", "Si", "Ta", "Ta", "Ta", "Ta", "Ta", "Ta", "B", "B", "B", "B", "B", "B", "B", "B", "B", "B", "B", "B", "Ta", "Ta", "Ta", "Ta", "Ta", "Ta", "B", "B", "B", "B", "B", "B", "B", "B", "B", "B", "B", "B", "Ta", "Ta", "Ta", "Ta", "Ta", "Ta", "B", "B", "B", "B", "B", "B", "B", "B", "B", "B", "B", "B", "Ta", "Ta", "Ta", "Ta", "Ta", "Ta", "B", "B", "B", "B", "B", "B", "B", "B", "B", "B", "B", "B"], "cartesian_positions_angstrom": [[-2.553, 5.097, -14.615], [-2.553, 1.741, -14.618], [-8.984, -1.572, -14.617], [-8.987, 1.738, -14.614], [-5.772, -1.58, -14.62], [-5.771, 1.751, -14.618], [-4.164, 3.422, -13.758], [-7.377, 3.417, -13.758], [-7.37, 0.082, -13.718], [-4.17, 0.087, -13.72], [-0.942, 3.418, -13.68], [-0.981, 0.089, -13.681], [-2.556, 3.415, -12.833], [-8.985, 3.421, -12.833], [-5.771, 3.415, -12.854], [-8.962, 0.084, -12.795], [-2.58, 0.081, -12.797], [-5.77, 0.084, -12.762], [-4.192, 5.036, -12.074], [-4.179, 1.794, -12.07], [-7.354, -1.631, -12.073], [-7.358, 1.79, -12.069], [-0.967, 1.745, -11.985], [-0.962, 5.083, -11.978], [-8.992, 3.421, -10.61], [-2.548, 3.423, -10.611], [-8.681, 0.081, -10.554], [-2.861, 0.061, -10.554], [-5.772, 3.399, -10.556], [-5.768, 0.169, -10.3], [-7.757, 0.012, -8.298], [-3.786, 0.015, -8.298], [-9.548, -3.289, -8.29], [-1.993, 3.38, -8.29], [-5.771, 3.398, -8.215], [-5.77, 1.164, -7.509], [-1.892, 1.157, -7.487], [-0.031, 4.486, -7.483], [-7.689, -2.184, -7.426], [-3.852, 4.482, -7.426], [-7.693, -2.221, -5.104], [-3.846, 4.442, -5.104], [-5.77, 1.11, -5.104], [0.0, 4.442, -5.104], [-1.923, 1.11, -5.104], [-5.77, -1.11, -4.318], [-1.923, 5.552, -4.318], [-3.846, 2.221, -4.318], [-7.693, 2.221, -4.318], [0.0, 2.221, -4.318], [-5.77, -1.11, -1.963], [-1.923, 5.552, -1.963], [-3.846, 2.221, -1.963], [-7.693, 2.221, -1.963], [0.0, 2.221, -1.963], [-3.846, 0.0, -1.178], [0.0, 6.662, -1.178], [-1.923, 3.331, -1.178], [-5.77, 3.331, -1.178], [-7.693, 0.0, -1.178], [-3.846, 0.0, 1.178], [0.0, 6.662, 1.178], [-1.923, 3.331, 1.178], [-5.77, 3.331, 1.178], [-7.693, 0.0, 1.178], [-1.923, 1.11, 1.963], [-7.693, -2.221, 1.963], [0.0, 4.442, 1.963], [-3.846, 4.442, 1.963], [-5.77, 1.11, 1.963], [-1.923, 1.11, 4.318], [-7.693, -2.221, 4.318], [0.0, 4.442, 4.318], [-3.846, 4.442, 4.318], [-5.77, 1.11, 4.318], [0.0, 2.221, 5.104], [-5.77, -1.11, 5.104], [-7.693, 2.221, 5.104], [-1.923, 5.552, 5.104], [-3.846, 2.221, 5.104], [-1.909, 5.554, 7.444], [-7.71, 2.222, 7.445], [-5.742, -1.082, 7.462], [-3.875, 2.252, 7.463], [-9.618, -1.062, 7.521], [-9.617, -3.315, 8.238], [-3.771, 0.029, 8.251], [-5.846, 3.359, 8.25], [-1.99, 3.362, 8.317], [-7.626, 0.027, 8.312], [-6.622, 0.057, 10.55], [-3.004, 3.379, 10.552], [-6.39, 3.38, 10.574], [-3.23, 0.049, 10.575], [-0.006, 3.406, 10.581], [-0.005, 6.682, 10.597], [-4.811, 5.044, 12.002], [-4.816, 1.714, 12.002], [-8.023, -1.642, 12.058], [-1.606, 1.688, 12.062], [-8.014, 1.744, 12.078], [-1.608, 5.071, 12.071], [-0.005, 3.38, 12.805], [-6.416, 0.045, 12.804], [-3.212, 3.375, 12.806], [-3.219, 0.048, 12.802], [-6.408, 3.382, 12.802], [-0.005, 6.713, 12.828], [-4.822, 0.048, 13.688], [-4.807, 3.375, 13.689], [-8.023, 0.045, 13.713], [-1.608, 3.373, 13.713], [-1.615, 0.05, 13.723], [-8.013, 3.383, 13.725], [-6.415, -1.625, 14.614], [-3.218, 5.047, 14.614], [-3.22, 1.706, 14.612], [-6.412, 1.716, 14.616], [-0.009, 1.711, 14.627], [-0.007, 5.044, 14.627], [-8.019, 0.045, 15.498], [-8.017, 3.378, 15.505], [-1.612, 3.376, 15.5], [-1.615, 0.046, 15.504], [-4.812, 3.376, 15.495], [-4.818, 0.044, 15.491], [-0.01, 3.374, 16.39], [-0.008, 6.708, 16.392], [-3.215, 3.377, 16.383], [-3.215, 0.043, 16.387], [-6.416, 3.374, 16.388], [-6.417, 0.043, 16.379], [-1.619, 1.702, 17.288], [-1.617, 5.047, 17.288], [-4.815, 1.705, 17.289], [-4.817, 5.044, 17.288], [-8.024, 1.706, 17.288], [-8.009, -1.619, 17.286], [-0.01, 3.375, 18.152], [-0.008, 6.707, 18.154], [-3.218, 3.373, 18.149], [-3.212, 0.047, 18.152], [-6.417, 3.372, 18.152], [-6.421, 0.042, 18.148], [-1.61, 3.373, 19.06], [-1.614, 0.04, 19.058], [-4.815, 3.375, 19.054], [-4.82, 0.042, 19.059], [-8.021, 3.376, 19.056], [-8.025, 0.044, 19.054], [-3.215, 1.71, 19.929], [-3.212, 5.039, 19.922], [-6.417, 1.699, 19.921], [-6.416, -1.62, 19.923], [-0.009, 5.043, 19.923], [-0.014, 1.708, 19.921], [-1.614, 3.37, 20.824], [-1.615, 0.04, 20.823], [-4.815, 3.376, 20.82], [-4.815, 0.046, 20.823], [-8.023, 3.374, 20.816], [-8.025, 0.044, 20.81], [-3.219, 3.374, 21.723], [-3.213, 0.042, 21.724], [-6.42, 3.369, 21.711], [-6.421, 0.038, 21.697], [-0.012, 6.709, 21.714], [-0.01, 3.378, 21.698]]}}], "notes_on_the_results": {"notes": ["the search could add or remove atoms at the chemical potentials given, as if from a reservoir, and the interface energy includes what that gained; had the two crystals been their only source, with pure elements left over, the same cells would give 2.22 J/m², or less if those elements reacted in turn"]}, "run_times": ["structure search with the learned potential PET-MAD, 5 runs (108 to 263 atoms): 554 to 1,446 s each on 16 vCPUs (AMD EPYC, Intel Xeon).", "r²SCAN relaxation in our DFT code (168 atoms): 109 s on 16 vCPUs (AMD EPYC).", "r²SCAN single point in our DFT code (168 atoms): 424 s on 16 vCPUs (AMD EPYC)."]}